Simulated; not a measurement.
{"formula": "C18H22CuN4O8", "space_group": "P-1", "property": "magnetic ground state among collinear orders", "method": {"name": "r²SCAN+rVV10", "program": "dft", "known_error": "On insulators without a U in our tests, it told rightly whether a magnet has a net moment or is an antiferromagnet in 124 of 135, missed measured ordered moments by 0.4 μB on average, and gave an order to 9 of 22 that really have none. Its competing phases and elements may have used any of our builds. Put on one zero, their energies agreed within 0.13 meV per atom in nine of ten, but about one magnetic run in fifty ended in another state."}, "notes": ["The moments are spins alone, and a site's is that within a sphere whose radius is about 0.4 of its atom's shortest bond.", "A label such as N1 counts that element's sites, in the structure's order.", "r²SCAN binds monovalent Cu in oxides too weakly against divalent Cu and the metal, by about 0.1 eV for each Cu atom in our test against measurement. So it makes Cu₂O unstable against CuO and Cu, though the real one is stable.", "Without a U, the gap in r²SCAN+rVV10 of a compound with moments on an open d shell can be several times too narrow."], "caution": "Some of these results are doubtful; see the notes after them.", "values": {"magnetic_order": "ferromagnetic", "kind_of_order_is_decided_in_this_method": false, "net_moment_μB_per_formula_unit": 1.0, "magnetisation_T": 0.026, "site_moments_μB": {"N1": 0.05, "Cu": 0.66, "O2": 0.07}, "list_of_orders": [{"order": "spins opposed in all of the Cu–Cu pairs at 5.21 Å, none at 7.97 Å and all at 12.09 Å", "energy_meV_per_magnetic_atom": -0.2}, {"order": "spins opposed in all of the Cu–Cu pairs at 5.21 Å, none at 7.97 Å and none at 12.09 Å", "energy_meV_per_magnetic_atom": -0.2}, {"order": "spins opposed in all of the Cu–Cu pairs at 5.21 Å, all at 7.97 Å and none at 12.09 Å", "energy_meV_per_magnetic_atom": -0.1}, {"order": "spins opposed in all of the Cu–Cu pairs at 5.21 Å, all at 7.97 Å and all at 12.09 Å", "energy_meV_per_magnetic_atom": -0.1}, {"order": "parallel spins", "energy_meV_per_magnetic_atom": 0}]}, "structure": {"cell": {"a": 5.208, "b": 7.969, "c": 12.094, "alpha": 104.89, "beta": 93.92, "gamma": 108.74}, "sites": [["N", "2i", 0.0527, 0.8406, 0.0901], ["N", "2i", 0.4822, 0.7216, 0.5685], ["H", "2i", 0.1166, 0.1414, 0.3411], ["H", "2i", 0.1989, 0.1147, 0.7898], ["H", "2i", 0.2052, 0.5039, 0.2384], ["H", "2i", 0.2182, 0.3859, 0.3842], ["H", "2i", 0.2253, 0.8724, 0.5493], ["H", "2i", 0.3145, 0.6032, 0.5637], ["H", "2i", 0.352, 0.895, 0.6957], ["H", "2i", 0.3497, 0.2691, 0.2659], ["H", "2i", 0.4146, 0.5561, 0.0655], ["H", "2i", 0.4268, -0.0098, 0.3886], ["H", "2i", 0.4561, 0.2838, 0.5132], ["Cu", "1a", 0, 0, 0], ["C", "2i", 0.0104, 0.3082, 0.7613], ["C", "2i", 0.0618, 0.1883, 0.8181], ["C", "2i", 0.1413, 0.3352, 0.6566], ["C", "2i", 0.1644, 0.5992, 0.1966], ["C", "2i", 0.2219, 0.7514, 0.0493], ["C", "2i", 0.2818, 0.6291, 0.1006], ["C", "2i", 0.2853, 0.2695, 0.3499], ["C", "2i", 0.3303, 0.7921, 0.9432], ["C", "2i", 0.402, 0.8861, 0.6087], ["O", "2i", 0.0736, 0.4376, 0.6059], ["O", "2i", 0.2286, 0.8947, 0.9014], ["O", "2i", 0.3045, 0.2506, 0.6278], ["O", "2i", 0.5039, 0.729, 0.9038]], "relaxed_in": "r²SCAN+rVV10", "starting_structure": "a measured one from the Crystallography Open Database"}, "ground_state": {"method": "r²SCAN+rVV10", "program": "dft", "energy_above_hull_meV_per_atom": 170}, "notes_on_the_results": {"notes": ["By their coarse meshes of k-points, the list's energies can be several meV off.", "The lowest orders that were compared lie within 1 meV per magnetic atom of each other, so in this method the crystal would order only below about 10 K, if at all, unless other pairs of spins couple more strongly.", "Its volume ends 7% smaller than in the measured structure from which it began. The calculation leaves out thermal and zero-point expansion.", "The magnetic order is undecided, since the lowest states are too close to rank with confidence. One of them has opposed spins and no net moment, and the values are for another.", "No state is clearly lower than this one, of those found from nine collinear starts. The list's distances and energies, per Cu, are from rougher runs with fewer k-points, on the structure relaxed from parallel spins. With the full k-points, and relaxed only where that promised a gain, the best other state lies 0.2 meV per Cu lower. That is so slight that parallel spins are shown by convention. The gap depends on the order: in r²SCAN+rVV10 and on the same k-points, another state, with opposed spins and no net moment, has a gap that is 0.08 eV wider. The list leaves out further states, from −0.1 up."]}}